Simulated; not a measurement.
{"what": "The passage of one N₂ molecule from the gas through graphene with a six-atom hole (one ring).", "series": ["Gases through graphene with a six-atom hole (one ring) (the gas changes)", "N₂ through openings in graphene (the opening changes)", "N₂ through sheets with a six-atom hole (one ring) (the sheet changes)"], "method": "Plane-wave PAW DFT in VASP 6.6.1, with Gaussian smearing of 0.05 eV, and a correction of the energy for the cell's dipole. Structures, and every value that names no other method, are from r²SCAN+rVV10 on a shifted 2×2 k-mesh, at its own lattice constant. Structures, paths and vibrations are on quicker settings (450 eV, coarser grids and softer datasets), and the values under energies are single points at 500 eV. At each minimum and top the next lower total moment was tried too. So was the next higher, if the free guest and the empty sheet have that much, if moments were opposed, or if the gap for turning a spin was under 1.2 eV. Where a low-lying state had two or more unpaired electrons on separate atoms, one start with those opposed was tried as well. The values of HSE06+D3(BJ), rev-vdW-DF2, RPBE+D3(0) are single points at those structures, from r²SCAN+rVV10's lowest spin state and any of another total within 0.4 eV, and not their own minima or saddles. D3 is added by the library dftd3, with no three-body term. Each value under energies includes the change that r²SCAN+rVV10 gave on a shifted 4×4 k-mesh. The periodic cell is neutral, with one guest, and the sheet free-standing, with no substrate or field. Spin is collinear, with no spin–orbit coupling. Energies are static, with no zero-point or thermal terms, except where they say so.", "search": "The learned potential PET-MAD-S 1.6 proposed the structures. It relaxed the gas from 36 random places and turns within the sheet, each at a fixed height and within 3.0 Å of the defect's middle, and from ten above it. From 3 of the lowest of those in which the gas and the sheet stayed whole, it pulled the gas out to both sides, which gave 3 whole ways through. r²SCAN+rVV10 followed the lowest 2 unlike ones from end to end, by our own optimiser: each image was relaxed across the path, with a spring to its proposed place, and the saddles of any highest humps were then converged with no spring. A saddle's order was tested only in the gas's own vibrations. Minima were relaxed in r²SCAN+rVV10 with every atom free and the cell fixed. No way was tried on which the gas comes out in pieces or changes atoms with the sheet, and reactions weren't searched for, so a lower route or minimum may exist.", "lab_check": "This kind missed four of its five marks against measurements, in r²SCAN+rVV10, one of them only for want of two rates. The barriers out of bilayer silica's cage for Ar, Kr and Xe are 1% under, 11% over and 22% over those that we infer from release temperatures on Ru (Zhong et al., Adv. Funct. Mater. 29, 1806583), so their rise from Ar to Xe is 57% too steep. Ten wells on graphene are 19% deeper in all than values scaled from graphite's, and neon's twice as deep. Three wells' heights are within 4%. Of twelve measured limits on rates through perfect sheets, ten are met, and for two we have no rate. We found no measured barrier for a known vacancy, boundary or hole, so those are unchecked.", "known_errors": "The search can miss a lower path or minimum. Eight random cases were searched again, harder and from another seed: seven gave the same within 2 meV, and one a top 16% higher. In cells 1.8 times as large, three cases on graphene and h-BN had tops and wells within 7%. The other functionals are at the main one's lattice constant, so part of their spread is strain. In graphene and h-BN, RPBE gains about 0.8 eV for each Å by which the sheet's bonds lengthen in all, which can be most of a low barrier, and rev-vdW-DF2 a third of that. On the chalcogenides that turns the relaxations' noise into up to 0.01 eV, or all of helium's well. ", "definitions": "Energies count from the free, relaxed gas and the empty sheet, unless they say otherwise. The path runs from above the sheet to below it. A height is that of the gas's centre of mass over the sheet's middle plane, as that lies about the opening. A well is a minimum in which the gas is whole, and none of its atoms lies within 1.2 times their covalent radii's sum of one of the sheet's. A minimum that fails that test counts as bonded, but for a noble gas's. The energy that is simply called the well's is that of the lowest before the path's first hump, or where the faces are alike, of any deeper one after its last, whose mirror image would come first. One within the opening is any between the first and last humps, and can lie outside the sheet. The contacts are the shortest, and the tightest for the atoms' covalent radii, and needn't be whole shells. An element's widening is the mean move, away from the gas and within the sheet's plane, of its atom that is nearest to the gas and any up to 0.3 Å further. A tilt is the angle of the molecule's axis from the upward normal.", "doubts": ["Some of these results are doubtful; see the notes after them."], "empty_sheet": {"cell": "C66", "lattice_constant_A": 2.456, "faces_are_alike": true, "widest_straight_channel_radius_to_the_nuclei_A": 2.92, "buckling_A": 0.0, "cell_moment_muB": 0, "largest_opposed_moments_in_the_atoms'_spheres_muB": {"r²SCAN+rVV10": [0.58, -0.58], "HSE06+D3(BJ)": [0.58, -0.58], "rev-vdW-DF2": [0.51, -0.51], "RPBE+D3(0)": [0.52, -0.52]}, "about": "It was relaxed from the lowest form that an earlier search, in our DFT code, had found from starts near the plain cut. One whose atoms have hopped to other sites could be lower.", "largest_move_as_the_opening_relaxed_A": 0.09}, "free_gas": {"bonds_A": ["N–N 1.098"], "moment_muB": 0}, "outcome": "The gas bonds to the opening on its way, so it may stay there, and block it or react further, instead of passing. The search met a minimum in which the gas has bonded to the sheet, 3.31 eV under the free gas in r²SCAN+rVV10, which includes any change in the sheet's own form.", "energies": {"top_over_the_free_gas_eV": {"r²SCAN+rVV10": 0.38, "HSE06+D3(BJ)": 0.49, "rev-vdW-DF2": 0.26, "RPBE+D3(0)": 0.41}, "well_over_the_free_gas_eV": {"r²SCAN+rVV10": -0.117, "HSE06+D3(BJ)": -0.133, "rev-vdW-DF2": -0.11, "RPBE+D3(0)": -0.112}, "bonded_minimum_over_the_free_gas_eV": {"r²SCAN+rVV10": -3.31, "HSE06+D3(BJ)": -3.52, "rev-vdW-DF2": -3.72, "RPBE+D3(0)": -3.25}, "top_over_the_well_eV": {"r²SCAN+rVV10": 0.5, "HSE06+D3(BJ)": 0.62, "rev-vdW-DF2": 0.37, "RPBE+D3(0)": 0.52}}, "agreement": {"top_over_the_free_gas": "The 4 functionals span 0.23 eV (61% of r²SCAN+rVV10's value), and agree on the sign.", "well_over_the_free_gas": "The 4 functionals span 0.023 eV (20% of r²SCAN+rVV10's value), and agree on the sign."}, "the_gas's_vibrations_per_cm": {"about": "Harmonic, with the sheet held still, and negative where imaginary. Those under about 100 are within the noise.", "free": [2467], "at_the_top": [86, 98, 223, 414, 2112], "along_the_path": -258}, "what_zero_point_energy_would_add_to_the_top_eV": 0.029, "well_before_the_top": {"height_A": 2.39, "from_the_axis_A": 0.07, "tilt_degrees": 89, "own_bonds_A": ["N–N 1.099"], "closest_contacts_A": ["N to C 3.37", "N to C 3.39", "N to C 3.51", "N to C 3.59", "N to C 3.61", "N to C 3.70"], "bader_charge_e": -0.01, "largest_move_of_a_sheet_atom_A": 0.02, "cell_moment_muB": 0, "largest_opposed_moments_in_the_atoms'_spheres_muB": {"r²SCAN+rVV10": [0.58, -0.58], "HSE06+D3(BJ)": [0.58, -0.58], "rev-vdW-DF2": [0.52, -0.52], "RPBE+D3(0)": [0.52, -0.52]}}, "bonded_minimum": {"height_A": 0.03, "from_the_axis_A": 1.33, "tilt_degrees": 90, "own_bonds_A": ["N–N 1.295"], "closest_contacts_A": ["N to C 1.36", "N to C 1.36"], "bader_charge_e": -1.16, "largest_move_of_a_sheet_atom_A": 0.11, "cell_moment_muB": 0, "largest_opposed_moments_in_the_atoms'_spheres_muB": {"r²SCAN+rVV10": [0.59, -0.59], "HSE06+D3(BJ)": [0.59, -0.59], "rev-vdW-DF2": [0.52, -0.52], "RPBE+D3(0)": [0.53, -0.53]}}, "top_of_the_path": {"height_A": -1.33, "from_the_axis_A": 1.02, "tilt_degrees": 90, "own_bonds_A": ["N–N 1.124"], "closest_contacts_A": ["N to C 2.15", "N to C 2.16"], "bader_charge_e": -0.12, "widening_A": {"C": 0.01}, "largest_move_of_a_sheet_atom_A": 0.11, "cell_moment_muB": 0, "largest_opposed_moments_in_the_atoms'_spheres_muB": {"r²SCAN+rVV10": [0.59, -0.59], "HSE06+D3(BJ)": [0.59, -0.59], "rev-vdW-DF2": [0.53, -0.53], "RPBE+D3(0)": [0.54, -0.54]}, "energy_of_deforming_the_sheet_alone_eV": 0.02}, "path": {"about": "In r²SCAN+rVV10 on the quicker settings and the coarser mesh, with the smearing's entropy. Here energies count from the first image, in which the gas is already near the sheet, at about -0.08 eV from the free gas. The images include the saddles that were climbed. The others are only roughly relaxed, on springs, and can lie a few per cent over those. Of two humps that mirror each other only one was climbed.", "images_height_A": [3.33, 2.94, 2.54, 2.08, 1.33, 1.67, 1.27, 0.91, 0.55, 0.18, -0.19, -0.56, -0.93, -1.29, -1.69, -1.33, -2.08, -2.53, -2.94, -3.33], "images_eV": [0.0, -0.02, -0.01, 0.13, 0.47, -1.72, -2.47, -2.89, -3.11, -3.19, -3.19, -3.11, -2.88, -2.45, -1.66, 0.47, 0.12, -0.01, -0.02, 0.0], "images_tilt_degrees": [87, 88, 89, 89, 90, 89, 90, 90, 90, 90, 90, 90, 90, 90, 90, 90, 90, 90, 90, 89], "saddles": [{"height_A": 1.33, "eV": 0.47}, {"height_A": -1.33, "eV": 0.47}]}, "structures": {"about": "Cartesian positions in Å, from r²SCAN+rVV10, of the guest and then of 24 of the sheet's atoms about its way.", "cell": [[14.737, 0.0, 0.0], [-7.368, 12.762, 0.0], [0.0, 0.0, 14.0]], "empty": ["C -1.22 3.55 0.00", "C 0.00 2.92 0.00", "C 2.46 -2.83 0.00", "C 2.53 -1.46 0.00", "C 2.53 1.46 0.00", "C 3.68 0.71 0.00", "C 1.22 3.55 0.00", "C 2.46 2.83 0.00", "C 3.68 -0.71 0.00", "C -3.69 -3.55 0.00", "C -4.92 -1.42 0.00", "C -4.92 1.42 0.00", "C -3.68 0.71 0.00", "C -1.23 -4.97 0.00", "C -2.46 -2.83 0.00", "C -1.22 -3.55 0.00", "C -3.68 -0.71 0.00", "C -2.53 -1.46 0.00", "C -2.53 1.46 0.00", "C -3.69 3.55 0.00", "C -2.46 2.83 0.00", "C 1.23 -4.97 0.00", "C 0.00 -2.92 0.00", "C 1.22 -3.55 0.00"], "well_before_the_top": ["N -0.39 -0.38 2.37", "N 0.48 0.29 2.39", "C -1.22 3.55 0.00", "C 0.00 2.92 -0.01", "C 2.46 -2.83 0.00", "C 2.53 -1.46 -0.01", "C 2.53 1.46 -0.02", "C 3.68 0.71 -0.01", "C 1.22 3.55 -0.01", "C 2.46 2.83 -0.01", "C 3.68 -0.71 -0.01", "C -3.69 -3.55 0.00", "C -4.92 -1.42 0.00", "C -4.92 1.42 0.00", "C -3.68 0.71 -0.01", "C -1.23 -4.97 0.00", "C -2.46 -2.83 -0.01", "C -1.22 -3.55 -0.01", "C -3.68 -0.71 -0.01", "C -2.53 -1.46 -0.02", "C -2.53 1.46 -0.01", "C -3.69 3.55 0.01", "C -2.46 2.83 0.00", "C 1.23 -4.97 0.00", "C 0.00 -2.92 -0.01", "C 1.22 -3.55 0.00"], "bonded_minimum": ["N -1.22 -0.83 0.03", "N -0.10 -1.47 0.03", "C -1.23 3.55 0.00", "C -0.01 2.92 -0.01", "C 2.44 -2.81 0.00", "C 2.53 -1.44 0.00", "C 2.54 1.45 -0.01", "C 3.69 0.71 0.00", "C 1.22 3.54 -0.01", "C 2.46 2.83 -0.01", "C 3.69 -0.71 0.00", "C -3.70 -3.57 0.00", "C -4.88 -1.42 0.00", "C -4.90 1.42 0.00", "C -3.66 0.70 0.00", "C -1.24 -4.99 0.00", "C -2.47 -2.88 0.01", "C -1.26 -3.58 0.01", "C -3.65 -0.73 0.01", "C -2.42 -1.47 0.01", "C -2.51 1.47 0.00", "C -3.70 3.56 0.00", "C -2.46 2.84 0.00", "C 1.21 -4.94 0.00", "C -0.06 -2.84 0.01", "C 1.19 -3.52 0.01"], "top_of_the_path": ["N -0.99 -0.60 -1.34", "N -0.02 -1.17 -1.34", "C -1.23 3.55 0.04", "C 0.00 2.92 0.05", "C 2.46 -2.83 -0.02", "C 2.54 -1.46 0.01", "C 2.53 1.46 0.05", "C 3.69 0.71 0.04", "C 1.22 3.55 0.04", "C 2.46 2.83 0.04", "C 3.69 -0.71 0.03", "C -3.69 -3.55 -0.05", "C -4.92 -1.42 -0.02", "C -4.92 1.43 -0.01", "C -3.69 0.72 -0.02", "C -1.23 -4.97 -0.05", "C -2.46 -2.83 -0.09", "C -1.22 -3.55 -0.09", "C -3.69 -0.71 -0.06", "C -2.55 -1.46 -0.11", "C -2.54 1.47 0.01", "C -3.69 3.55 0.02", "C -2.46 2.84 0.03", "C 1.23 -4.97 -0.03", "C 0.01 -2.94 -0.11", "C 1.23 -3.55 -0.06"]}, "notes_on_the_results": {"doubts": ["Another proposed path gave no reliable top, and could be lower."]}, "run_times": ["r²SCAN+rVV10 relaxations of the perfect sheet's unit in VASP, at eight lattice constants (2 atoms): 292 s on 8 vCPUs (AMD EPYC).", "r²SCAN+rVV10 relaxation in VASP, with any trials of other spin states, 7 runs (66 to 68 atoms): 2,086 to 6,075 s each on 16 vCPUs (AMD EPYC).", "r²SCAN+rVV10 relaxation in VASP, with any trials of other spin states (2 atoms): 235 s on 8 vCPUs (AMD EPYC).", "a search for resting places and paths, by the learned potential PET-MAD-S 1.6 (68 atoms): 473 s on 8 vCPUs (Intel Xeon).", "r²SCAN+rVV10 relaxation of one image across its path, in VASP, 72 runs (68 atoms): 737 to 5,974 s each on 16 vCPUs (AMD EPYC, Intel Xeon).", "r²SCAN+rVV10 search for a saddle in VASP, which didn't settle, 4 runs (68 atoms): 2,973 to 19,945 s each on 16 vCPUs (AMD EPYC, Intel Xeon).", "r²SCAN+rVV10 search for a saddle in VASP, with the guest's vibrations and any trials of other spin states there, 3 runs (68 atoms): 6,929 to 10,851 s each on 16 vCPUs (AMD EPYC, Intel Xeon).", "single points in VASP, with any trials of other spin states, by r²SCAN+rVV10, rev-vdW-DF2, RPBE+D3(0), 4 runs (66 to 68 atoms): 5,907 to 9,144 s each on 16 vCPUs (AMD EPYC, Intel Xeon).", "single points in VASP, with any trials of other spin states, by r²SCAN+rVV10, HSE06+D3(BJ), 4 runs (66 to 68 atoms): 2,584 to 4,033 s each on 32 vCPUs (AMD EPYC, Intel Xeon).", "single points in VASP, with any trials of other spin states, by r²SCAN+rVV10 (66 atoms): 1,227 s on 16 vCPUs (AMD EPYC).", "the guest's vibrations by finite differences, in r²SCAN+rVV10, in VASP (2 atoms): 489 s on 8 vCPUs (AMD EPYC).", "single points in VASP, with any trials of other spin states, by r²SCAN+rVV10, rev-vdW-DF2, RPBE+D3(0) (2 atoms): 185 s on 8 vCPUs (Intel Xeon).", "single points in VASP, with any trials of other spin states, by r²SCAN+rVV10, HSE06+D3(BJ) (2 atoms): 123 s on 8 vCPUs (Intel Xeon).", "single points in VASP, with any trials of other spin states, by r²SCAN+rVV10 (2 atoms): 56 s on 8 vCPUs (AMD EPYC)."]}